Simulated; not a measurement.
{"material": "amorphous W₅₆N₃₉Zr₅", "nominal_atomic_percent": {"N": 39.0, "W": 56.0, "Zr": 5.0}, "how_its_cells_were_made": "The learned potential PET-MAD-S 1.6 cooled 6 melts of about 100 atoms (starting temperature 4100 to 4500 K) at 90 to 98 K/ps, with its pressure corrected to DFT's, to 45% of their starting temperature, and then to 300 K in a few ps. VASP, in r²SCAN at one k-point, without spin, then relaxed each glass's atoms and volume at 0 K. Springs keep nitrogen atoms from pairing while a cell is hot, so a real melt might lose that nitrogen as gas. So fast a quench leaves more disorder than a real glass has, and the composition may really crystallise or unmix.", "cells": 6, "density": {"method": "The volume that VASP's r²SCAN gave after the learned potential's quench.", "known_error": "Against 31 measured amorphous metals it was 3% high on average, and its root-mean-square error in a change was 9%.", "g_per_cm3": 14.2}, "resistivity": {"method": "Calculated by the Kubo–Greenwood formula, in r²SCAN without spin, by our plane-wave PAW DFT code, at 500 eV on a shifted 3×3×3 mesh. The formula's delta function is broadened to a half-width of 0.1 eV at 1/e of its height. The cells' conductivities are averaged over the axes and then over the cells. The structure is VASP's relaxed one, with no thermal motion, so the temperature enters only by the Fermi function. Spin–orbit coupling, localisation beyond the cell, and a real sample's impurities, voids and surfaces are left out.", "known_error": "It narrowly missed our bar on 93 measured amorphous metals with under 40% of Mn, Fe and Co. It was about 10% low on average, and the root-mean-square error of the logarithm was 26% (32% among films), against 53% for one constant. By a split made afterwards, the 71 that are based on transition metals give 21% against 28%, with 83% of clearly different pairs in the right order, where our bar is 85%. All ten that measure over 300 µΩ cm came out at 0.4 to 0.7 of that. Only one of the 93 held nitrogen, and none was a boride or phosphide of an early transition metal.", "numerical_tests": "In tests on other cells, a 4×4×4 mesh moved seven resistivities by −2 to +7%. In PBEsol, 200 atoms moved three glasses' by about 1%, and raised a better conductor's by 19%. Our own sum on VASP's matrix elements agreed within 3% in three cells, in r²SCAN and PBEsol.", "cautions": ["Some of these results are doubtful; see the notes after them."], "at_300_k_microohm_cm": 280.0, "its_standard_error_over_the_cells": 10.0, "by_cell_microohm_cm": {"1": 275.0, "2": 225.0, "3": 292.0, "4": 325.0, "5": 301.0, "6": 284.0}, "at_other_broadenings_microohm_cm": {"0.05 eV": 318.0, "0.2 eV": 258.0, "0.4 eV": 233.0}, "notes_on_the_results": {"cautions": ["In cells 1, 3, 4, 5 and 6, the program found no broadening at which the conductivity is level at 300 K.", "The ten checked alloys that were calculated at over 200 µΩ cm came out at 0.5 to 1.4 of their measured values, and mostly too low."]}}, "thermal_conductivity": {"method": "The electrons' part is from the same Kubo–Greenwood sums, in r²SCAN without spin, by our plane-wave PAW DFT code. The vibrations' part is by the harmonic theory of Allen and Feldman, in r²SCAN without spin, by our plane-wave PAW DFT code. That relaxed the atoms of cells 1 and 2 again, and found the force constants by perturbation theory, at 500 eV and Γ with the levels smeared by 0.2 eV. They were interpolated to 4×4×4 wavevectors, and the theory's delta function was given a standard deviation of 0.62 to 0.65 meV. The structure is frozen at every temperature. Anharmonicity and the long free paths of sound waves are left out.", "known_error": "It failed our check on 17 totals from laboratories, with a root-mean-square error of the logarithm of 44%, against 42% for a guess from one resistivity for all. Without one paper's three Fe–Sn films, whose values are indirect, those are 27 and 39%. By a split made afterwards, the seven non-magnetic ones, all bulk glasses of Zr or Pd, give 9 and 15%, but are too few to judge by. The electrons' part has the resistivity's error. In five non-magnetic glasses the vibrations' part was 0.4 to 0.8 of what the measured total leaves after the Wiedemann–Franz law. Only room temperature was compared.", "cautions": ["Some of these results are doubtful; see the notes after them."], "total_at_300_k_w_per_m_k": 3.26, "electrons_part_at_300_k_w_per_m_k": 2.74, "their_lorenz_number_v2_per_k2": 2.56e-08, "vibrations_part_at_300_k_w_per_m_k": 0.52, "total_by_temperature_w_per_m_k": {"100 K": 1.26, "150 K": 1.78, "200 K": 2.27, "250 K": 2.77, "300 K": 3.26, "400 K": 4.27, "500 K": 5.29, "600 K": 6.34}, "notes_on_the_results": {"cautions": ["In cell 2, some interpolated modes away from Γ are imaginary, and are left out."]}}, "thermopower": {"method": "The same Kubo–Greenwood sums, in r²SCAN without spin, by our plane-wave PAW DFT code.", "known_error": "It isn't converged in the mesh or the broadening, and halving or doubling that flipped its sign in about a third of 270 alloys. In three papers' nine glasses, eight of them based on Ca or Ga, its sign was right, and its root-mean-square error was 4 µV/K, against 6 for guessing zero. It didn't follow their changes with composition.", "at_300_k_microvolt_per_k": -1.0, "its_standard_error_over_the_cells": 4.0, "at_other_broadenings_microvolt_per_k": {"0.05 eV": 0.4, "0.2 eV": -1.8}}, "density_of_states": {"method": "Our sums over the same levels, in r²SCAN without spin, by our plane-wave PAW DFT code, each broadened by exp(−x²/s²) with s = 0.15 eV, and counting both spins.", "known_error": "It wasn't checked against measurements. A measured Sommerfeld coefficient is larger than the bare one, by the electrons' coupling to vibrations and spins.", "at_the_fermi_level_per_ev_and_atom": 0.38, "bare_sommerfeld_coefficient_mj_per_k2_and_mole_of_atoms": 0.91, "by_depth_below_the_fermi_level_per_ev_and_atom": {"0.5 eV": 0.44, "1 eV": 0.5, "1.5 eV": 0.55, "2 eV": 0.59, "2.5 eV": 0.61, "3 eV": 0.62, "3.5 eV": 0.6, "4 eV": 0.57, "4.5 eV": 0.55, "5 eV": 0.53, "5.5 eV": 0.55, "6 eV": 0.61, "6.5 eV": 0.63, "7 eV": 0.61, "7.5 eV": 0.53, "8 eV": 0.45}}, "thermodynamics": {"method": "Our harmonic sums over the modes of cells 1 and 2, in r²SCAN without spin, by our plane-wave PAW DFT code, at constant volume and with no part for electrons or spins.", "known_error": "They weren't checked against measurements. They leave out anharmonicity, expansion, the glass transition and the configurational entropy.", "heat_capacity_j_per_g_k": {"100 K": 0.0994, "150 K": 0.13, "200 K": 0.152, "250 K": 0.168, "300 K": 0.18, "400 K": 0.195, "500 K": 0.203, "600 K": 0.208}, "vibrational_entropy_at_300_k_j_per_k_and_mole_of_atoms": 25.7, "zero_point_energy_mev_per_atom": 55.2}, "run_times": ["r²SCAN ground state and Kubo–Greenwood sums in our DFT code, 6 runs (98 to 102 atoms): 151 to 214 s each on 16 vCPUs (AMD EPYC).", "r²SCAN relaxation, perturbation theory and Allen–Feldman sums in our DFT code, 2 runs (98 to 102 atoms): 491 to 545 s each on 16 vCPUs (AMD EPYC)."]}